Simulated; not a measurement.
{"formula": "Sr6Gd2Al4O15", "space_group": "C2", "property": "relaxed structure and formation energy", "method": {"name": "r²SCAN", "program": "dft", "known_error": "On oxides and halides in our tests, it missed measured formation enthalpies by 0.07 eV per atom and volumes by 1% on average. Its competing phases and elements may have used any of our builds. Put on one zero, their energies agreed within 0.13 meV per atom in nine of ten, but about one magnetic run in fifty ended in another state."}, "notes": ["A learned potential took the relaxation's first steps, and DFT finished it. No distortion of lower symmetry was looked for, except any that an order of spins or orbitals brings, so the crystal may be unstable against one.", "The hull is built from a list of measured and predicted phases of these elements, in the same method. Most of those were relaxed by a learned potential and then loosely by DFT, which in a few left the potential's cell as it was.", "A label such as Sr1 counts that element's sites, in the structure's order.", "Our list of phases has no other structure of this formula, so none was compared.", "The gap in r²SCAN is typically 20 to 30% too narrow, by our tests.", "r²SCAN can choose the wrong magnetic order, or give one to a crystal that really has none."], "caution": "Some of these results are doubtful; see the notes after them.", "values": {"formation_energy_eV_per_atom": -3.307, "energy_above_hull_meV_per_atom": 2, "cohesive_energy_eV_per_atom": 6.11, "band_gap_eV": 4.64, "gap_is_direct": false, "least_direct_gap_eV": 4.74, "density_g_per_cm3": 5.01, "volume_Å3_per_atom": 14.57, "magnetic_order": "ferromagnetic", "kind_of_order_is_decided_in_this_method": false, "net_moment_μB_per_formula_unit": 14.0, "dimensions_of_bonding": 3, "is_polar": true, "nearest_neighbours_Å": {"Al–O": 1.73, "Gd–O": 2.24, "Sr–O": 2.36}, "neighbours": {"Sr1 and Sr2": "8 O at 2.46 to 3.07 Å [more O from 3.48 Å]", "Sr3 and Sr4": "9 O at 2.36 to 3.13 Å [more O from 3.55 Å]", "Gd": "6 O at 2.24 to 2.35 Å [GdO₆ octahedron, angles 82 to 107°]", "Al1 and Al2": "4 O at 1.73 to 1.78 Å [AlO₄ tetrahedron, angles 102 to 128°]", "O1": "2 Al at 1.76 Å (177° apart) and 4 Sr (1 at 2.82, 2 at 2.83 and 1 at 2.94 Å)", "O2": "1 Al at 1.75 Å, 1 Gd at 2.29 Å and 2 Sr at 2.50 and 2.52 Å", "O3": "1 Al at 1.73 Å and 3 Sr (1 at 2.36, 1 at 2.62 and 1 at 2.66 Å)", "O4, O6 and O8": "1 Al at 1.77 to 1.78 Å, 1 Gd at 2.24 to 2.33 Å and 4 Sr at 2.55 to 3.07 Å", "O5": "1 Al at 1.77 Å, 1 Gd at 2.35 Å and 3 Sr (1 at 2.46, 1 at 2.71 and 1 at 3.10 Å)", "O7": "1 Al at 1.76 Å, 1 Gd at 2.26 Å and 4 Sr (2 at 2.53 to 2.65 and 2 at 3.06 to 3.13 Å)"}, "shortest_distances_of_other_pairs_Å": {"Sr–Al": 3.17, "Sr–Gd": 3.36, "Al–Al": 3.52, "Sr–Sr": 3.57, "Gd–Al": 3.65}, "lowest_mixture_of_other_formulas": [{"formula": "SrGd2Al2O7", "space_group": "I4/mmm", "share_of_atoms": 0.444, "formation_energy_eV_per_atom": -3.509, "structure_is_from": "the Materials Project"}, {"formula": "Sr10Al6O19", "space_group": "C2/c", "share_of_atoms": 0.432, "formation_energy_eV_per_atom": -3.199, "structure_is_from": "the Materials Project"}, {"formula": "SrO", "space_group": "Fm-3m", "share_of_atoms": 0.123, "formation_energy_eV_per_atom": -2.976, "structure_is_from": "the Materials Project"}], "energy_above_that_mixture_meV_per_atom": 2}, "structure": {"cell": {"a": 17.681, "b": 5.751, "c": 7.739, "beta": 90.58}, "sites": [["Sr", "2a", 0, 0, 0], ["Sr", "2b", 0, 0.9358, 0.5], ["Sr", "4c", 0.1582, 0.5703, 0.9653], ["Sr", "4c", 0.1732, 0.5537, 0.5059], ["Gd", "4c", 0.1567, 0.0468, 0.2459], ["Al", "4c", 0.0125, 0.5014, 0.226], ["Al", "4c", 0.1898, 0.058, 0.7557], ["O", "2a", 0, 0.5104, 0], ["O", "4c", 0.0399, 0.215, 0.2703], ["O", "4c", 0.0704, 0.6171, 0.6926], ["O", "4c", 0.0887, 0.6995, 0.2597], ["O", "4c", 0.1361, 0.036, 0.9461], ["O", "4c", 0.1579, 0.0431, 0.5387], ["O", "4c", 0.2381, 0.326, 0.7654], ["O", "4c", 0.2407, 0.3361, 0.2275]], "relaxed_in": "r²SCAN", "before_relaxation": {"source": "a guess, made by putting other elements into another crystal's structure, and relaxing or resizing it with learned potentials", "space_group": "C2", "cell": {"a": 17.707, "b": 5.771, "c": 7.732, "beta": 90.63}, "sites": [["Sr", "2a", 0, 0, 0], ["Sr", "2b", 0, 0.9332, 0.5], ["Sr", "4c", 0.157, 0.5649, 0.9654], ["Sr", "4c", 0.1724, 0.5448, 0.5033], ["Gd", "4c", 0.1574, 0.0398, 0.2459], ["Al", "4c", 0.0128, 0.4985, 0.226], ["Al", "4c", 0.1903, 0.0521, 0.7563], ["O", "2a", 0, 0.5033, 0], ["O", "4c", 0.0417, 0.2147, 0.2714], ["O", "4c", 0.0701, 0.6118, 0.692], ["O", "4c", 0.088, 0.6988, 0.2585], ["O", "4c", 0.1359, 0.027, 0.9451], ["O", "4c", 0.1586, 0.0344, 0.5388], ["O", "4c", 0.237, 0.3223, 0.7647], ["O", "4c", 0.2387, 0.3352, 0.2253]]}}, "notes_on_the_results": {"notes": ["The lowest orders that were compared lie within 1 meV per magnetic atom of each other, so in this method the crystal would order only below about 10 K, if at all, unless other pairs of spins couple more strongly.", "Through its 8 to 9 O, each Sr shares faces with 2 to 5 Sr, 1 to 2 Gd and 0 to 1 Al, edges with 0 to 4 Sr, 0 to 2 Gd and 2 to 5 Al, and corners with 4 to 9 Sr and 0 to 4 Al. Through its 6 O, Gd shares faces with 5 Sr, edges with 3 Sr, and corners with 6 Al. Through its 4 O, Al1 shares edges with 5 Sr, and corners with 3 Sr, 2 Gd and 1 Al (Al–O–Al 177°). Through its 4 O, Al2 shares a face with 1 Sr, edges with 5 Sr, and corners with 2 Sr and 4 Gd.", "The formation energy is relative to fcc Sr (ferromagnetic in r²SCAN, unlike the real metal; the moments lower that metal by about 8 meV per Sr atom), ferromagnetic hcp Gd, fcc Al and O₂ molecules.", "The relaxed crystal is itself among the listed phases, one built by analogy with a form of Sr₆Y₂Al₄O₁₅.", "The magnetic order is undecided, since the lowest states are too close to rank with confidence.", "The gap depends on the order: in r²SCAN and on the same k-points, another state, with opposed spins and no net moment, has a gap that is 0.06 eV wider.", "The band gap is indirect, from the zone-boundary point k = (0.5, 0.5, 0) to Γ. Both edges of the gap belong to the majority spin. The least direct gap within one spin lies at Γ. Here k is in the reciprocal axes of the conventional cell."]}, "run_times": {"relaxation_and_ground_state": ["The learned potential PET-OMat, first guess at the structure, which DFT may not use (27 atoms): 9 s on 4 vCPUs (AMD EPYC).", "r²SCAN single point, 17 runs (spin-polarised): from 11 s (27 atoms, 24 k-points, light settings) to 1.8 min (27 atoms, 120 k-points) on 16 vCPUs (Intel Xeon), summing to 8.3 min.", "r²SCAN relaxation (27 atoms, 24 k-points, spin-polarised, 5 steps): 23 s on 16 vCPUs (Intel Xeon).", "r²SCAN single point with band energies, 2 runs (27 atoms, 120 k-points, spin-polarised): 74 s (bands at 15 k-points) and 1.7 min (bands at 64 k-points) on 16 vCPUs (Intel Xeon).", "Together these used 3.1 vCPU-hours."]}}